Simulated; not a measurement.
{"formula": "Mg2ZnP2", "space_group": "P3m1", "property": "point defect", "of": {"defect": "Zn on P's site", "site": ["P", "1a", 0, 0, 0.6099]}, "method": {"name": "DD-RSH-CAM supercell at one k-point, with the atoms held where r²SCAN left them after a search in PBEsol, and corrected for its size", "program": "VASP 6.6.1, with our DFT code for the band gap and the permittivities, and pydefect 0.10.1 for the correction"}, "notes": ["The remaining notes are on the crystal's structure and ground state.", "The gap in r²SCAN is typically 20 to 30% too narrow, by our tests."], "caution": "Some of these results are doubtful; see the notes after them.", "structure": {"cell": {"a": 4.015, "c": 6.551}, "sites": [["Mg", "1a", 0, 0, 0], ["Mg", "1b", "1/3", "2/3", 0.3596], ["Zn", "1c", "2/3", "1/3", 0.7272], ["P", "1a", 0, 0, 0.6099], ["P", "1c", "2/3", "1/3", 0.1335]], "relaxed_in": "r²SCAN", "starting_structure": "a calculated one from the Materials Project"}, "values": {"host_band_gap_eV": 1.76, "stable_charges": [3, 1, 0, -1, -2, -3], "further_charges_may_be_stable": true, "transition_levels": [{"charges": "+3/+1", "above_valence_band_eV": 0.59, "below_conduction_band_eV": 1.17}, {"charges": "+1/0", "above_valence_band_eV": 0.99, "below_conduction_band_eV": 0.77}, {"charges": "0/-1", "above_valence_band_eV": 1.12, "below_conduction_band_eV": 0.64}, {"charges": "-1/-2", "above_valence_band_eV": 1.43, "below_conduction_band_eV": 0.33}, {"charges": "-2/-3", "above_valence_band_eV": 1.63, "below_conduction_band_eV": 0.13}]}, "ground_state": {"method": "r²SCAN", "program": "our DFT code", "energy_above_hull_meV_per_atom": 15, "magnetic_order": "none"}, "notes_on_the_results": {"notes": ["Charges from +3 to −3 were calculated, in a supercell of 50 atoms whose images lie 9.6 Å apart. There, at one mean-value k-point, away from Γ, VASP relaxed 22 defect structures with PBEsol, and then, with r²SCAN, the best at each charge that the defect held. A relaxation stops, often at its first step in the second functional, once it is predicted to gain under 4 meV more in the first or 8 meV in the second, and that gain is counted. One that runs out of steps may have up to 50 meV left. The size correction (after Kumagai and Oba) uses a static permittivity of 22 to 26 by axis. Of two sites it is on the one that is lowest at a charge of −3, by 1.23 eV in PBEsol. Its other charges were started only there, and on another site its levels may differ.", "VASP then ran DD-RSH-CAM on seven of the defect's structures and on the perfect cell, with the atoms held. Those are the states that were stable in r²SCAN or might become so, and the hybrid hasn't tested any other charge. The valence-band top is the perfect cell's highest level, moved by r²SCAN's step from its k-point to the true top, and the gap of 1.8 eV is DD-RSH-CAM's by our DFT code. DD-RSH-CAM's share of exact exchange falls from 100% at short range to 11% at long range, which is the inverse of the crystal's electronic permittivity, and is half way between at 0.4 Å.", "As the Fermi level rises through the gap, the defect's charge goes from +3 to +1, then 0, then −1, then −2, then −3. (+3/+1) lies 0.59 eV above the valence-band top and 1.17 eV below the conduction-band bottom. It takes more than one electron at once, but there the charge +2 lies 0.03 eV higher, so near that a negative U isn't shown. (+1/0) lies 0.99 eV above the valence-band top and 0.77 eV below the conduction-band bottom. (0/−1) lies 1.12 eV above the valence-band top and 0.64 eV below the conduction-band bottom. (−1/−2) lies 1.43 eV above the valence-band top and 0.33 eV below the conduction-band bottom. (−2/−3) lies 1.63 eV above the valence-band top and 0.13 eV below the conduction-band bottom.", "Counting from the valence-band top, the study from r²SCAN's energies, in HSE06's gap of 1.7 eV, has (+3/+1) at 0.49 eV; (+1/0) at 0.80 eV; (0/−1) at 0.97 eV; (−1/−2) at 1.33 eV; (−2/−3) at 1.62 eV. That puts (+3/+1) 1.16 eV, (+1/0) 0.85 eV, (0/−1) 0.68 eV, (−1/−2) 0.32 eV and (−2/−3) 0.03 eV below HSE06's conduction-band bottom.", "At a charge of −3, it has 3 Zn at 2.32 to 2.36 Å and 4 Mg at 2.62 to 2.68 Å, where P had 3 Zn at 2.44 Å and 4 Mg at 2.56 to 2.84 Å, and lies 0.3 Å off the site. At a charge of −2, with one unpaired electron, it has 3 Zn at 2.36 to 2.38 Å and 4 Mg at 2.60 to 2.74 Å, where P had 3 Zn at 2.44 Å and 4 Mg at 2.56 to 2.84 Å, and lies 0.3 Å off the site. At a charge of −1, it has 3 Zn at 2.41 to 2.44 Å and 4 Mg at 2.61 to 2.84 Å, where P had 3 Zn at 2.44 Å and 4 Mg at 2.56 to 2.84 Å, and lies 0.3 Å off the site, and one Zn atom has moved 0.9 Å off its site. At a charge of 0, with one unpaired electron and 47% of the atoms' spin on three Zn, it has 3 Zn at 2.44 to 2.54 Å and 4 Mg at 2.67 to 2.91 Å, where P had 3 Zn at 2.44 Å and 4 Mg at 2.56 to 2.84 Å, and lies 0.4 Å off the site, and one Zn atom has moved 0.9 Å off its site. At a charge of +1, it has 3 Zn at 2.48 to 2.68 Å, 4 Mg at 2.71 to 2.96 Å and 1 P at 3.00 Å, where P had 3 Zn at 2.44 Å and 4 Mg at 2.56 to 2.84 Å, and lies 0.5 Å off the site, and one Zn atom has moved 0.9 Å off its site.", "That near the conduction-band bottom, and at so high a charge, (−2/−3) may not lie in the gap at all, given the error of the correction for the cell's size.", "No charge more positive than +3 was calculated, though it may reach one, so a level may be missing. Only the nearest neighbours are listed, so longer bonds may be left out.", "The charges 0 and −2 are stable by 0.10 eV at most, which is within this method's error, so they may not all be stable."], "on_the_method": {"known_error": "This sort of defect wasn't checked systematically, but donors' levels deeper than 0.1 eV were 0.4 eV from measured ones on average, and anion vacancies' 0.2 eV."}}, "run_times": {"this_property": ["Our DFT code, r²SCAN DFPT permittivity and Born charges with their ground state (5 atoms, 196 k-points, 600-point k-mesh for the density and further k-points of its own for the field's response): 67 s on 4 vCPUs (AMD EPYC).", "Our DFT code, RPA@r²SCAN dielectric matrix at one q-point with its ground state (5 atoms, 9 k-points, 821 empty bands, 150 eV screening cutoff): 16 s on 4 vCPUs (AMD EPYC).", "Our DFT code, DD-RSH-CAM single point (5 atoms, 196 k-points): 22 s on 16 vCPUs (AMD EPYC).", "Our DFT code, DD-RSH-CAM's screened stand-in single point with band energies (5 atoms, 196 k-points, bands at 3 k-points): 36 s on 16 vCPUs (AMD EPYC).", "Our DFT code, r²SCAN single point (5 atoms, 144 k-points): 5 s on 4 vCPUs (AMD EPYC).", "Our DFT code, HSE06 single point with band energies (5 atoms, 196 k-points, bands at 3 k-points): 33 s on 16 vCPUs (AMD EPYC).", "Our DFT code, r²SCAN single point with band energies (5 atoms, 243 k-points, bands at 4 k-points): 6 s on 4 vCPUs (AMD EPYC).", "Our DFT code, r²SCAN DFPT Γ-point phonons, permittivity and Born charges with their ground state (5 atoms, 196 k-points, 600-point k-mesh for the density and further k-points of its own for the field's response): 52 s on 4 vCPUs (AMD EPYC 9R45).", "pydefect, finite-size charge corrections, 31 runs: 2 to 3 s each on 4 vCPUs (AMD EPYC), summing to 78 s.", "Its runs, timed or not, include those on the perfect crystal, and the semilocal search for the defect's structures."]}}